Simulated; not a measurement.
{"formula": "CuFeIrS4", "space_group": "Imma", "property": "altermagnetism and spin splitting", "method": {"name": "r²SCAN", "program": "dft", "known_error": "Its classing of a given order agreed with a second analysis for all 137 antiferromagnets in our tests, so it is as sure as the calculated order and structure."}, "notes": ["The values leave out spin–orbit coupling.", "The remaining notes are on the crystal's structure and ground state.", "Without a U, r²SCAN can turn an insulating sulfide or selenide with moments into a metal, as r²SCAN did GaV₄S₈ in our tests, though most such metals had no gap in HSE06 either.", "r²SCAN can give a metal moments that are too large, or that the real one lacks, and can choose the wrong order."], "values": {"is_altermagnet": false, "largest_spin_moment_within_a_sphere_μB": 1.98, "best_other_order_less_best_altermagnet_meV_per_magnetic_atom": -6.3}, "structure": {"cell": {"a": 6.739, "b": 7.034, "c": 9.733}, "sites": [["Cu", "4e", 0, 0.25, 0.6297], ["Fe", "4c", 0.25, 0.25, 0.25], ["Ir", "4a", 0, 0, 0], ["S", "8h", 0, 0.0207, 0.2422], ["S", "8i", 0.2331, 0.25, 0.0114]], "relaxed_in": "r²SCAN", "starting_structure": "a calculated one, made by putting other elements into a structure from the Materials Project or the Crystallography Open Database and relaxing it with the learned potential PET-OMat"}, "ground_state": {"method": "r²SCAN", "program": "dft", "energy_above_hull_meV_per_atom": 57, "magnetic_order": "antiferromagnetic"}, "notes_on_the_results": {"notes": ["In the calculated order, spins are parallel out to 3.37 Å, and opposed in all of the Fe–Fe pairs at 6.00 Å and in none at 6.74 Å. The real crystal's pattern can be another.", "It isn't an altermagnet, since a translation takes one spin's atoms to the other's, which makes the two spins' bands the same at every k-point. Of the orders that were searched, the best altermagnet lies 6.3 meV per Fe higher."]}}